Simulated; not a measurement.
{"formula": "ScZr2NiAu2Al3", "space_group": "Amm2", "property": "relaxed structure and formation energy", "method": {"name": "r²SCAN", "program": "our DFT code", "known_error": "On alloys and other crystals with few anions or none in our tests, it missed measured formation enthalpies by 0.05 eV per atom and volumes by 1.5% on average. Its competing phases and elements may have used any of our builds. Put on one zero, their energies agreed within 0.13 meV per atom in nine of ten, but about one magnetic run in fifty ended in another state."}, "notes": ["A learned potential took the relaxation's first steps, and DFT finished it. No distortion of lower symmetry was looked for, except any that an order of spins or orbitals brings, so the crystal may be unstable against one.", "The values with spin–orbit coupling rest on a further run, with no atom moved. All the others leave it out. In our tests on six compounds, our DFT code and VASP differed by 0.01 eV per atom on average in the coupling's effect on the formation energy.", "The hull is built from a list of measured and predicted phases of these elements, in the same method. Most of those were relaxed by a learned potential and then loosely by DFT, which in a few left the potential's cell as it was.", "In our tests the cohesive energies of 22 transition metals missed by 0.4 eV per atom on average, and a compound carries its elements' errors in proportion.", "The states at the Fermi level are averaged over about 0.1 eV.", "A label such as Al1 counts that element's sites, in the structure's order.", "Our list of phases has no other structure of this formula, so none was compared."], "structure": {"cell": {"a": 4.019, "b": 11.595, "c": 6.8}, "sites": [["Sc", "2a", 0, 0, 0], ["Zr", "4d", 0, 0.2003, 0.4004], ["Ni", "2a", 0, 0, 0.5992], ["Au", "4e", 0.5, 0.165, 0.101], ["Al", "2b", 0.5, 0, 0.3677], ["Al", "4e", 0.5, 0.1182, 0.7185]], "relaxed_in": "r²SCAN", "before_relaxation": {"source": "a calculated one from the Open Quantum Materials Database", "space_group": "Amm2", "cell": {"a": 4.029, "b": 11.673, "c": 6.851}, "sites": [["Sc", "2a", 0, 0, 0], ["Zr", "4d", 0, 0.2001, 0.3999], ["Ni", "2a", 0, 0, 0.6003], ["Au", "4e", 0.5, 0.1643, 0.1001], ["Al", "2b", 0.5, 0, 0.3676], ["Al", "4e", 0.5, 0.1187, 0.718]]}}, "values": {"formation_energy_eV_per_atom": -0.744, "energy_above_hull_meV_per_atom": 5, "cohesive_energy_eV_per_atom": 4.93, "band_gap_eV": 0.0, "states_at_fermi_level_per_eV_per_atom": 0.53, "unenhanced_sommerfeld_coefficient_mJ_per_K2_per_mol_of_atoms": 1.26, "density_g_per_cm3": 7.97, "volume_Å3_per_atom": 17.61, "magnetic_order": "none", "formation_energy_with_spin_orbit_eV_per_atom": -0.774, "band_gap_with_spin_orbit_eV": 0.0, "states_at_fermi_level_with_spin_orbit_per_eV_per_atom": 0.51, "dimensions_of_bonding": 3, "is_polar": true, "nearest_neighbours_Å": {"Ni–Al": 2.55, "Au–Al": 2.64, "Zr–Ni": 2.69, "Sc–Ni": 2.73}, "neighbours": {"Sc": "1 Ni at 2.73 Å, 4 Au at 2.86 Å, 6 Al (4 at 3.10 and 2 at 3.21 Å) and 4 Zr (2 at 3.54 and 2 at 3.58 Å)", "Zr": "1 Ni at 2.69 Å, 4 Au at 2.89 Å, 6 Al (2 at 3.08, 2 at 3.10 and 2 at 3.16 Å), 2 Sc at 3.54 and 3.58 Å and 2 Zr at 3.59 Å", "Ni": "6 Al (2 at 2.55 and 4 at 2.56 Å), 2 Zr at 2.69 Å and 1 Sc at 2.73 Å", "Au": "3 Al (2 at 2.64 and 1 at 2.66 Å), 2 Sc at 2.86 Å and 4 Zr at 2.89 Å", "Al1": "2 Ni at 2.55 Å, 2 Au at 2.64 Å, 2 Al at 2.75 Å, 4 Zr at 3.08 Å and 2 Sc at 3.21 Å", "Al2": "2 Ni at 2.56 Å, 2 Au at 2.64 and 2.66 Å, 2 Al at 2.74 and 2.75 Å, 2 Sc at 3.10 Å and 4 Zr (2 at 3.10 and 2 at 3.16 Å)"}, "shortest_distances_of_other_pairs_Å": {"Au–Au": 3.83}, "lowest_mixture_of_other_formulas": [{"formula": "Zr3NiAu2Al3", "space_group": "P-62m", "share_of_atoms": 0.5, "formation_energy_eV_per_atom": -0.721, "structure_is_from": "OQMD"}, {"formula": "ScAuAl", "space_group": "P-62c", "share_of_atoms": 0.333, "formation_energy_eV_per_atom": -0.824, "structure_is_from": "the Materials Project"}, {"formula": "ZrNiAl", "space_group": "P-62m", "share_of_atoms": 0.167, "formation_energy_eV_per_atom": -0.677, "structure_is_from": "the Materials Project"}], "energy_above_that_mixture_meV_per_atom": 5}, "notes_on_the_results": {"notes": ["The formation energy is relative to hcp Sc (ferromagnetic in r²SCAN, unlike the real metal; the moments lower that metal by about 40 meV per Sc atom), ω-Zr (lower in r²SCAN than its usual form), ferromagnetic fcc Ni, fcc Au and fcc Al.", "No lower state came from starting with parallel or opposed spins."]}, "run_times": {"relaxation_and_ground_state": ["The learned potential PET-OMat, first guess at the structure, which DFT may not use (9 atoms): 9 s on 4 vCPUs (AMD EPYC).", "Our DFT code, r²SCAN single point, 9 runs (9 atoms): from 13 s (180 k-points, light settings) to 33 s (180 k-points, spin-polarised, light settings) on 4 vCPUs (AMD EPYC), summing to 3.1 min.", "Our DFT code, r²SCAN single point, 4 runs (18 atoms, spin-polarised, light settings): from 16 s (5×5×5 k-mesh) to 21 s (112 k-points) on 16 vCPUs (AMD EPYC), summing to 73 s.", "Our DFT code, r²SCAN relaxation (9 atoms, 224 k-points, 6 steps): 14 s on 16 vCPUs (AMD EPYC).", "Our DFT code, r²SCAN single point with band energies (9 atoms, 288 k-points, bands at 246 k-points): 12 s on 16 vCPUs (AMD EPYC).", "Our DFT code, r²SCAN single point with density of states (9 atoms, 147 k-points, 1,176-point k-mesh for the density of states): 14 s on 16 vCPUs (AMD EPYC).", "Our DFT code, r²SCAN+SOC single point with density of states (9 atoms, 147 k-points, 1,176-point k-mesh for the density of states): 37 s on 16 vCPUs (AMD EPYC).", "Together these used 53 vCPU-minutes."]}}